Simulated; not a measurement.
{"film": "amorphous In–Ga–Zn oxide (In:Ga:Zn = 1:3:6)", "defect": "one added H", "method": "Plane-wave PAW DFT in VASP 6.6.1, with the potentials In_d, Ga_d_GW, Zn, O and H, at 450 eV, in a periodic amorphous cell of about 72 metal atoms, made self-consistent at the one k-point (¼, ¼, ¼). Each run begins with a rough one in PBEsol, which in a charged cell gives a BRMIX warning, as it starts from neutral atoms. Every run is a single point at a structure that r²SCAN relaxed in our DFT code, in a cell that a learned potential had quenched. A defect's structure is a minimum from a search about one site. It needn't be the lowest there, nor its charge the stable one. The cell has one defect for about 100 O, and a uniform background cancels any charge. Its O are matched to the perfect film's by the least movement, which also names any vacant site, and a distance from the defect is from the nearest of that site and its H. r²SCAN and LAK are meta-GGAs, and HSE06 is a screened hybrid. A quadrupole coupling, as NMR sees it, is C_Q = eQV_zz/h, where V_zz is the largest principal value in size of the electric field gradient at the nucleus, with the atoms at rest and no spin. η is that tensor's asymmetry, from 0 to 1, and near 1 the sign of C_Q means little. Q is 2.85783 for ²H, −25.58 for ¹⁷O, 772 for ¹¹⁵In, 107 for ⁷¹Ga and 122 for ⁶⁷Zn, in mb (Pyykkö, Mol. Phys. 116, 1328, 2018), the last good to 8%. The cores are frozen, so their polarisation is left out. The atoms described are any H, any hydroxyl's O, the nearest metal to any H on metal and, where electrons are trapped, the nearby metal or pair of metals whose spheres gain most s electrons in r²SCAN. Beside an H, those must also match the metals that hold the electrons in our DFT code. If that leaves no O or no metal, the most changed one is added, which is that within 4 Å whose 1s level the defect moves most, up or down. In, Ga and Zn count as bonded to O within 2.65, 2.35 and 2.5 Å, and to H within 2.45, 2.2 and 2.25, and H to O within 1.3.", "film's_making": "The film is modelled by 8 cubic, periodic and stoichiometric cells of 154 atoms, with no surface and no hydrogen of their own. A learned potential cooled each from a melt, at 10 K/ps from 1,900 to 700 K, at no pressure. r²SCAN relaxed the cells to zero pressure, though a cube keeps a shear stress of about 1 GPa, and aged them: it put a vacancy (neutral, and +2) or a proton at each O, or a hydride beside each metal atom, relaxed, undid that and relaxed again, and kept any form that was over 0.04 eV lower with no O–O or metal–metal bond. A wider search can still find lower ones. A sputtered or ALD film isn't made so, and its structure may differ.", "known_errors": "Against PySCF's r²SCAN with all electrons in 11 small molecules, the gradients at In, Ga and Zn were on average 10 to 12% too small with the usual potentials, and 2 to 4% with semicore ones, which free the next s and p shells. With either they were about 4% too small at O, and 3% too large at H. In four cells of amorphous InGaZnO₄, semicore potentials raised In's by 10%, Ga's by 9% and Zn's by 4%. No value here is corrected for that. In five defects' cells with the usual potentials, a cutoff of 600 eV or four k-points moved an element's in r²SCAN by under 1% on average. No larger cell was tried, and no second code has repeated a film.", "lab_check": "Against seven measured couplings of Zn, Ga and O in crystalline oxides and hydroxides, r²SCAN's median miss was 20%, which misses our bar of 15%, LAK's 20% and HSE06's 18%. r²SCAN's were 20 to 26% too small at three Ga, 43% at the one Zn, and up to 17% too large at three O. With semicore potentials, which we tried afterwards, its median miss was 18%. We found none at In or H, or in a film.", "series": "Quadrupole couplings: added H atoms in amorphous In–Ga–Zn oxide (In:Ga:Zn = 1:3:6)", "cell": {"name": "cell 5, site 132", "atoms_with_no_defect": "In7 Ga21 Zn42 O84", "side_Å": 12.36, "film's_density_g/cm³": 5.44}, "charge": "−1", "hydrogen_is": "a hydroxyl", "atoms_within_4_Å_of_the_defect_or_described_below,_by_their_numbers_in_this_cell,_xyz_in_Å": "H 154: 0.00 0.00 0.00; O 82: -0.76 -0.46 -0.40; O 116: 1.73 -0.18 0.53; O 151: 0.37 2.37 -0.47; Zn 55: -0.98 -0.06 -2.36; Zn 62: -2.56 -0.44 0.37; Zn 48: 1.17 -0.90 2.20; Ga 18: 2.07 -1.56 -0.65; Zn 36: 2.21 1.37 -0.73; Zn 59: -0.61 -2.68 0.22; In 6: 0.25 2.25 1.70; O 137: 0.87 -2.85 -1.10; Zn 50: -1.69 2.52 -1.05; O 104: 2.60 -0.33 -1.95; O 114: 0.12 -2.59 2.04; O 121: -2.53 1.03 -2.04; O 132: -0.08 -0.18 3.43; O 101: -2.52 -2.38 -0.08; O 83: 0.28 1.01 -3.35; Ga 26: -1.75 1.02 2.94; O 109: -2.61 -0.54 2.40; O 144: -1.22 -1.84 -3.10; Zn 68: -1.30 -1.85 3.28", "about_this_form": ["Its H is bonded as at charge +1, and metals nearby trap the two further electrons. Except in Ga-rich films with no In, such forms nearly always lie over their site's form at +1 in HSE06, even with the Fermi level at the conduction edge.", "The film doesn't go back once this defect is undone, so its changes include a lasting rearrangement."], "nuclei": [{"nucleus": "²H of atom 154", "is": "a hydroxyl's H", "neighbours_(and_how_many_O_each_metal_has)": "nearest O at 0.974 and 1.82 Å; its O has Zn at 1.95 Å (4 O), Zn at 2.02 Å (4 O), Zn at 2.30 Å (5 O)", "C_Q_MHz": {"r²SCAN": 0.259, "LAK": 0.258, "HSE06": 0.26}, "η": {"r²SCAN": 0.06, "LAK": 0.06, "HSE06": 0.06}}, {"nucleus": "¹⁷O of atom 82", "is": "a hydroxyl's O", "neighbours_(and_how_many_O_each_metal_has)": "Zn at 1.95 Å (4 O), Zn at 2.02 Å (4 O), Zn at 2.30 Å (5 O); H at 0.974 Å", "from_the_defect_Å": 0.97, "in_the_perfect_film": "Zn at 1.97 Å (4 O), Ga at 2.02 Å (5 O), Zn at 2.10 Å (5 O), In at 2.16 Å (6 O)", "moved_from_there_Å": 2.35, "in_the_perfect_film_in_r²SCAN": {"C_Q_MHz": 4.17, "η": 0.44}, "C_Q_MHz": {"r²SCAN": -5.08, "LAK": -5.35, "HSE06": -5.17}, "η": {"r²SCAN": 0.65, "LAK": 0.6, "HSE06": 0.62}}, {"nucleus": "¹¹⁵In of atom 6", "is": "a metal with a share of the trapped electrons", "neighbours": "O at 2.14, 2.18 and 2.23 Å; nearest metal Ga at 2.65 Å", "from_the_defect_Å": 2.83, "in_the_perfect_film": "O at 2.09, 2.12, 2.16, 2.23, 2.25 and 2.53 Å; nearest metal Ga at 3.01 Å", "moved_from_there_Å": 0.4, "s_electrons_gained_in_r²SCAN": 0.22, "in_the_perfect_film_in_r²SCAN": {"C_Q_MHz": 273, "η": 0.77}, "C_Q_MHz": {"r²SCAN": 297, "LAK": 303, "HSE06": 315}, "η": {"r²SCAN": 0.77, "LAK": 0.81, "HSE06": 0.8}}, {"nucleus": "⁷¹Ga of atom 26", "is": "a metal with a share of the trapped electrons", "neighbours": "O at 1.86, 1.90, 1.99 and 2.11 Å; nearest metal In at 2.65 Å", "from_the_defect_Å": 3.57, "in_the_perfect_film": "O at 1.85, 1.92, 1.92, 2.02 and 2.03 Å; nearest metal Zn at 2.83 Å", "moved_from_there_Å": 0.26, "s_electrons_gained_in_r²SCAN": 0.07, "in_the_perfect_film_in_r²SCAN": {"C_Q_MHz": 15.4, "η": 0.32}, "C_Q_MHz": {"r²SCAN": 10.4, "LAK": 11.3, "HSE06": 10.6}, "η": {"r²SCAN": 0.63, "LAK": 0.74, "HSE06": 0.66}}], "other_atoms_within_4_Å": {"columns": "the atom (and its neighbours), its distance from the defect in Å, C_Q in MHz in the perfect film in r²SCAN, the same here in r²SCAN, LAK and HSE06, and η here in r²SCAN", "rows": ["O 116 (GaZn2, was InGaZn2) 1.82 4.81 4.55 4.31 4.70 0.26", "O 151 (In2Zn2) 2.44 3.94 3.89 3.60 3.99 0.29", "Zn 55 (4 O, was 3 O) 2.56 60.7 18.4 18.8 18.8 0.36", "Zn 62 (4 O) 2.62 22.5 -23.7 -24.0 -24.8 0.15", "Zn 48 (4 O) 2.65 23.7 21.7 22.2 22.3 0.92", "Ga 18 (4 O) 2.67 17.7 -17.2 -17.3 -18.2 0.56", "Zn 36 (5 O) 2.70 9.7 -14.1 -14.5 -14.4 0.48", "Zn 59 (5 O, was 4 O) 2.75 16.6 20.9 21.6 21.6 0.59", "O 137 (GaZn3) 3.18 4.15 3.61 3.43 3.71 0.90", "Zn 50 (4 O, was 5 O) 3.22 11.7 21.9 22.3 22.2 0.38", "O 104 (GaZn3) 3.26 -1.17 1.18 1.13 1.25 0.75", "O 114 (Zn4) 3.30 1.77 -2.31 -2.22 -2.35 0.66", "O 121 (InZn2) 3.41 1.85 -1.82 -1.67 -1.98 0.54", "O 132 (GaZn3, was InGaZn2) 3.44 3.10 -2.05 -1.94 -2.21 0.81", "O 101 (Zn4) 3.46 -0.95 -2.20 2.12 -2.21 0.98", "O 83 (GaZn2) 3.51 -4.07 -4.94 -4.74 -5.10 0.80", "O 109 (GaZn3) 3.59 3.11 -1.94 -1.86 -2.04 0.44", "O 144 (InZn3) 3.81 -1.16 -1.46 -1.41 1.46 0.98", "Zn 68 (5 O, was 4 O) 3.98 31.7 -13.5 -13.7 -13.9 0.99"]}, "run_times": ["r²SCAN ground state, with core levels and field gradients, in VASP, 2 runs (154 to 155 atoms): 348 to 549 s each on 16 vCPUs (AMD EPYC).", "LAK ground state, with core levels and field gradients, in VASP (155 atoms): 374 s on 16 vCPUs (AMD EPYC).", "HSE06 ground state, with core levels and field gradients, in VASP (155 atoms): 2,289 s on 16 vCPUs (Intel Xeon)."]}